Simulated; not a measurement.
{"formula": "CH3NH3SnI3", "space_group": "Pm", "property": "Mössbauer parameters", "of": {"nucleus": "119Sn"}, "method": {"name": "r²SCAN+rVV10", "program": "dft", "known_error": "In our tests its isomer shifts missed 27 measured ones by 0.12 mm/s on average, and its splittings were typically a quarter off, and too large for tin(II)."}, "notes": ["The parameters are for atoms at rest. Velocities are for the γ ray of 23.87 keV. The splitting has the sign of eQVzz, for the excited level's tabulated quadrupole moment Q of −132 mb (Stone, IAEA, INDC(NDS)-0833, 2021).", "The isomer shift is against CaSnO₃ or SnO₂, from the density at the nucleus by a straight line that is fitted to the measured shifts of 27 sites. How well it ranks similar crystals hasn't been tested.", "Spin–orbit coupling is left out, which can move the gradients at and beside Sn and I. In our tests it moved some heavy elements' by next to nothing, and Bi's in Bi₂Se₃ by over half.", "The remaining notes are on the crystal's structure and ground state.", "Another structure of this formula may hold other molecules, as an isomer does, and then isn't a form of the same compound.", "The ground state's two gaps alone don't show whether spin–orbit coupling has inverted the bands.", "With spin–orbit coupling a gap in r²SCAN+rVV10 is usually too narrow, unless the bands are inverted, so it needn't be nearer the real one than the gap without."], "caution": "The crystal's structure or ground state is in some doubt; see the notes after the results.", "structure": {"cell": {"a": 6.243, "b": 6.178, "c": 6.251, "beta": 93.44}, "sites": [["N", "1a", 0, 0, 0], ["H", "1a", 0.1607, 0, 1.0434], ["H", "1a", 0.6985, 0, 0.1332], ["H", "2c", 0.9703, 0.1347, 0.9055], ["H", "2c", 0.9039, 0.1447, 0.2841], ["Sn", "1b", 0.4181, 0.5, 0.6261], ["C", "1a", 0.8665, 0, 0.19], ["I", "1a", 0.4337, 0, 0.6406], ["I", "1b", 0.3799, 0.5, 0.152], ["I", "1b", 0.9073, 0.5, 0.6695]], "relaxed_in": "r²SCAN+rVV10", "starting_structure": "a calculated one from the Alexandria database"}, "values": {"sites": {"Sn": {"isomer_shift_mm_per_s": 3.77, "quadrupole_splitting_mm_per_s": 0.27, "Vzz_1e21_V_per_m2": -3.09, "asymmetry": 0.54, "Vzz_axis": "along c (towards a neighbouring I)"}}}, "ground_state": {"method": "r²SCAN+rVV10", "program": "dft", "energy_above_hull_meV_per_atom": 41, "magnetic_order": "none"}, "notes_on_the_results": {"notes": ["By Löwdin's projections, Sn's valence shell holds 1.90 s and 1.79 p electrons, of which the p orbital along the axis of Vzz holds 0.61 electrons, and the two across it 0.59 each on average. These counts move charge from anions to cations, so they compare only between sites with like neighbours, and to about 0.03 electron. In our tests an imbalance of under 0.2 electron followed the gradient poorly. In a few test crystals an s electron was worth about +3.6 mm/s of shift, and a p electron −0.4.", "The remaining notes are on the crystal's structure and ground state.", "The crystal's relaxation moved far from the starting structure.", "The crystal's strongest bonds, judged by their lengths, formed layers before its relaxation, and now form a three-dimensional network.", "Another structure of this formula, one from the Materials Project in space group Pnma, lies 5 meV per atom below the crystal.", "At its size, the gap in r²SCAN+rVV10 is typically 20 to 40% too narrow, by our tests, and can be under half the real one."]}, "run_times": {"this_property": ["r²SCAN+rVV10 single point with electric field gradients (12 atoms, 150 k-points): 4 s on 16 vCPUs (AMD EPYC).", "r²SCAN+rVV10 single point (12 atoms, 150 k-points): 7 s on 16 vCPUs (AMD EPYC).", "Together these used 2.9 vCPU-minutes."]}}